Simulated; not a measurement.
{"formula": "TlSr2RuO6", "space_group": "C2/m", "property": "Bader charges", "method": {"name": "r²SCAN, with Bader's analysis of the density", "program": "our DFT code", "known_error": "In our tests on over 100 crystals, our DFT code's and VASP's mean charges of an element differed by 0.01 e in the median, and by about 0.3 e at most, in perchlorates, where our DFT code's match a calculation with all the electrons."}, "notes": ["A Bader charge is not an oxidation state: in a salt it's usually smaller, and in an alloy it also counts how the atoms share the space.", "Our own script averages the atoms' charges, and gives any maximum of the density on a bond between two like atoms of a non-metal or metalloid to those atoms.", "The values leave out spin–orbit coupling.", "The remaining notes are on the crystal's structure and ground state.", "The magnetic orders were compared without spin–orbit coupling, which is strong on Ru, and can change which is lowest.", "r²SCAN can choose the wrong magnetic order, or give one to a crystal that really has none."], "caution": "The crystal's structure or ground state is in some doubt; see the notes after the results.", "structure": {"cell": {"a": 9.894, "b": 5.728, "c": 5.855, "beta": 124.71}, "sites": [["Tl", "2a", 0, 0, 0], ["Sr", "4i", 0.2465, 0, 0.7347], ["Ru", "2d", 0, 0.5, 0.5], ["O", "4i", 0.2701, 0, 0.1796], ["O", "8j", 0.0526, 0.2622, 0.3228]], "relaxed_in": "r²SCAN", "starting_structure": "a calculated one, made by putting other elements into a structure from the Materials Project or the Crystallography Open Database and relaxing it with the learned potential PET-OMat"}, "values": {"mean_charges_e": {"Tl": 1.63, "Sr": 1.64, "Ru": 2.13, "O": -1.17}, "mean_basin_volumes_Å3": {"Tl": 14.8, "Sr": 16.4, "Ru": 9.7, "O": 13.2}}, "ground_state": {"method": "r²SCAN", "program": "our DFT code", "energy_above_hull_meV_per_atom": 16, "magnetic_order": "antiferromagnetic"}, "notes_on_the_results": {"notes": ["The remaining notes are on the crystal's structure and ground state.", "In its magnetic order, a distortion shifts atoms by up to 0.01 Å, which is averaged out in the structure that is given.", "Without a U, the gap in r²SCAN of a compound with moments on an open d shell can be several times too narrow."]}, "run_times": {"this_property": ["Our DFT code, r²SCAN single point with Bader charges (20 atoms, 150 k-points, spin-polarised): 50 s on 16 vCPUs (Intel Xeon)."]}}